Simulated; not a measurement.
{"stack_from_the_bottom_up": "Mo(110) | 6 atomic planes of O-terminated monoclinic MoO2(010) | Mo(110)", "subject": "The electrical resistance and the adhesion of a thin crystalline layer between two conductors, as at the floor of a via in a chip's wiring.", "series": ["Films of O-terminated monoclinic MoO2(010) between two crystals of Mo(110) (what changes is the film's thickness)"], "method": {"structure": "Plane-wave PAW r²SCAN in our DFT code, at 0 K, with a smooth cutoff centred on 540 eV and no spin–orbit coupling. The slab has 156 atoms and 83 Å², with vacuum beyond it and a dipole correction. Its crystals share one plane lattice, at which each bulk was relaxed along the normal. Each lead's outer planes keep that bulk's spacing, and the upper ones move as one block. The rest was relaxed with 10 k-points in the plane and 0.2 eV of Gaussian smearing, without spin.", "search": "The learned potentials PET-MAD-XS and PET-MAD proposed forms, in 1,980 relaxations and short anneals. Those varied each crystal's translation and twin, and the number of each lead's atoms at its face (by whole formula units), which come from or go to its bulk. The first, independent searches ended 0.27 and 0.31 J/m² over PET-MAD's lowest, and others went on from their forms, so a lower one may well exist. r²SCAN relaxed 4 forms, and the lowest that kept both leads' crystals whole is given. The faces, their terminations and orientation, and the repeat were chosen, and not searched. The interfaces were kept sharp, so mixing and reaction weren't tried.", "resistance": "Landauer transmission at zero bias between two semi-infinite perfect crystals, from plane-wave PAW DFT in our DFT code, in r²SCAN, PBEsol and LAK (the meta-GGA of Lebeda, Aschebrock and Kümmel), all on one structure. The junction's potential comes from a slab of 276 atoms, with about 15 Å or more of each crystal, k-points that span 38 Å or more, a Gaussian smearing of 0.1 eV and no search for lower electronic states. Each crystal's potential comes from a bulk run of its own. The plane waves fade out smoothly around 540 eV in r²SCAN, 510 eV in PBEsol and 570 eV in LAK. The conductance per area, G, is averaged over the electrons' energies at 300 K, with the atoms at rest, and is summed over 56 inequivalent k-points in r²SCAN, on a fixed mesh of 18×6. With G₁ and G₂ the perfect crystals' ballistic conductances, the specific resistance is 1/G − (1/G₁ + 1/G₂)/2, a formula that takes the arriving electrons' directions to be randomised. 1 fΩ m² is 10⁻¹⁵ Ω m².", "adhesion": "The work of adhesion parts two materials. A bare lead is left with a perfect, pure face, for which any atoms come from or go to its bulk, and a film stays on its other side. The stack has the same layers from both ends, so only its upper side was parted. Each half keeps the stack's plane lattice, and was shaken and relaxed by r²SCAN, with no search for reconstructions. The energies are single points with 22 k-points and 0.15 eV of smearing, extrapolated to none, each with a search for lower electronic states, which tries other magnetic orders in r²SCAN only. PBEsol and RPBE use r²SCAN's structures, scaled evenly to their own mean volume of the two leads."}, "checks_and_errors": {"resistance": "This method missed its lab check. On sharp joins of 27 pairs of elemental metals, the main method differed from the resistances measured in cold, mostly sputtered multilayers by a factor of 1.8 on average, with 16 too high, and several off by over threefold. A magnet counted by a quarter of the sum of its two spins' resistances. Without the 4 pairs that mix most in those samples the mean factor was 1.6. Where two pairs' measurements differ by over 75%, it ordered them rightly 83% of the time. Through a layer of h-BN it was many orders of magnitude under the one measurement, whose transferred sheet may not have been in clean contact. We found no usable measurement for a conducting liner, a residue or a compound's join. As a second code, SIESTA with TBtrans repeated 88 of our smaller junctions in PBEsol, on the same structures and by the same formula. Of those, 53 had a liner or residue, and 81 were drawn at random. It gave no result on 2 more. It hadn't finished 2 more. Our DFT code's whole resistance differed from SIESTA's by a median 1.9%, and by at most 17%.", "adhesion": "Works of adhesion missed our lab check, on 12 similar pairs, nearly all with Cu. Clean cells at 0 K differed from the measurements, most of which were made hot, by 99% of their size on average (10 too high).", "our_tests_of_these_stacks": "In 12 stacks, longer leads with refined k-points moved the resistance by under 4%, but by 9% through graphene. In eight, denser k-points moved the work by under 1%. Relaxing 4 Å more of each lead moved the work by up to 3%, and the resistance by up to 4% in six joins and by 5, 9 and 21% through three crystalline films. In 11 such stacks drawn at random, a search of twice the effort from another seed found a form over 0.01 J/m² lower once, by 0.08 J/m². The match matters more: Mo(001) | TiN(001) | Mo(001) had about three times the resistance and twice the adhesion with Mo[100] along TiN[110], atom for atom, as with their cube axes aligned, at 8:9 cells.", "limits": "The film has no vacancies or grain boundaries, and its atoms are at rest, so it lacks a real film's own resistivity, and its resistance needn't rise with its thickness. A real liner is often amorphous, off its formula or oxidised. A small repeat has no widely spaced misfit dislocations, and fixes the crystals' orientation and strain."}, "layers_in_r²SCAN": {"lower Mo": {"crystal": "bcc", "surface_cells": 12, "principal_strains_in_the_plane_percent": [0.8, -2.7], "strain_along_the_normal_percent": 0.8}, "MoO2": {"crystal": "monoclinic, with paired Mo atoms", "axes_of_its_indices_A": [5.6, 4.9, 5.6], "surface_cells": 3, "principal_strains_in_the_plane_percent": [2.8, -0.7], "height_from_its_lowest_atom_to_its_highest_A": 4.43, "mean_and_largest_distance_of_an_atom_from_its_crystal's_site_A": [0.72, 2.15], "least_angle_between_its_closest_rows_of_metal_atoms_and_those_of_the_crystal_below_deg": 12}, "upper Mo": {"crystal": "bcc", "surface_cells": 12, "principal_strains_in_the_plane_percent": [0.8, -2.7], "strain_along_the_normal_percent": 0.8, "least_angle_between_its_closest_rows_of_metal_atoms_and_those_of_the_crystal_below_deg": 12}, "atoms_added_to_the_lower_and_the_upper_lead's_perfect_face": [0, 0]}, "resistance": {"by_method": {"r²SCAN": {"specific_resistance_fOhm_m2": 3.27, "conductance_per_fOhm_m2": 0.2425, "perfect_crystal's_ballistic_conductance_per_fOhm_m2": 1.17, "percent_of_channels_reflected": 79.3, "change_in_the_resistance_on_every_other_k_point_percent": 3.2}, "PBEsol": {"specific_resistance_fOhm_m2": 2.9, "conductance_per_fOhm_m2": 0.2685, "perfect_crystal's_ballistic_conductance_per_fOhm_m2": 1.22, "percent_of_channels_reflected": 77.9, "change_in_the_resistance_on_every_other_k_point_percent": 2.2}, "LAK": {"specific_resistance_fOhm_m2": 3.49, "conductance_per_fOhm_m2": 0.2289, "perfect_crystal's_ballistic_conductance_per_fOhm_m2": 1.13, "percent_of_channels_reflected": 79.8, "change_in_the_resistance_on_every_other_k_point_percent": 3.1}}, "range_across_methods_as_percent_of_their_mean": 18.1, "what_it_adds_to_a_via_of_10_by_10_nm_in_r²SCAN_ohm": 32.7}, "adhesion": {"MoO2 | upper Mo": {"work_of_adhesion_J_m2": {"r²SCAN": 3.17, "PBEsol": 3.35, "RPBE": 2.12}, "work_functions_of_the_parted_faces_in_r²SCAN_eV": {"lower half": 5.51, "upper half": 4.6}}}, "other_low_forms": [{"r²SCAN_energy_over_the_given_form_J_m2": 0.016, "r²SCAN_specific_resistance_fOhm_m2": 3.03}], "bonds_and_charges_in_r²SCAN": {"lower Mo | MoO2": {"spacing_of_the_two_first_layers_A": 1.3, "their_ranges_of_heights_A": [0.28, 0.08], "pairs_of_the_two_materials": {"Mo-O": {"shortest_A": 2.02, "within_2.53_A": {"per_nm2": 21.8, "mean_A": 2.12}}, "Mo-Mo": {"shortest_A": 2.59, "within_3.48_A": {"per_nm2": 25.4, "mean_A": 2.94}}}, "atoms_at_the_interface": {"lower Mo": {"Mo": {"atoms": 12, "mean_bader_charge_e": 0.35}}, "MoO2": {"O": {"atoms": 6, "mean_bader_charge_e": -1.16}}}}, "MoO2 | upper Mo": {"spacing_of_the_two_first_layers_A": 1.3, "their_ranges_of_heights_A": [0.08, 0.28], "pairs_of_the_two_materials": {"O-Mo": {"shortest_A": 2.02, "within_2.53_A": {"per_nm2": 21.8, "mean_A": 2.12}}, "Mo-Mo": {"shortest_A": 2.59, "within_3.48_A": {"per_nm2": 25.4, "mean_A": 2.94}}}, "atoms_at_the_interface": {"MoO2": {"O": {"atoms": 6, "mean_bader_charge_e": -1.16}}, "upper Mo": {"Mo": {"atoms": 12, "mean_bader_charge_e": 0.35}}}}, "the leads' deeper relaxed planes": {"lower Mo": {"Mo": {"atoms": 24, "mean_bader_charge_e": 0.02}}, "upper Mo": {"Mo": {"atoms": 24, "mean_bader_charge_e": 0.02}}}, "net_bader_charge_e_per_nm2": {"lower Mo": 5.5, "MoO2": -11.0, "upper Mo": 5.5}}, "notes": ["The MoO2 is partly rebuilt, with its atoms 0.7 Å from its crystal's sites on average, and up to 2.1 Å.", "r²SCAN found moments of up to 0.4 μB in the lower half, counting the slab's far faces. The other methods' single points lost them, so those moments may be an artefact of r²SCAN."], "structure": {"about": "The relaxed slab. Its first 24 atoms and its next 24 are perfect crystal, which the lower and the upper lead continue.", "cell_A": [[5.497, 0.0, 0.0], [-2.8518, 15.0243, 0.0], [0.0, 0.0, 39.0]], "atoms_A": [["Mo", 0.847, 10.016, 8.747], ["Mo", -1.901, 10.016, 8.747], ["Mo", -0.052, 7.512, 8.747], ["Mo", 2.697, 7.512, 8.747], ["Mo", -0.951, 5.008, 8.747], ["Mo", 1.798, 5.008, 8.747], ["Mo", 3.647, 2.504, 8.747], ["Mo", 0.899, 2.504, 8.747], ["Mo", 2.749, 0.0, 8.747], ["Mo", 0.0, 0.0, 8.747], ["Mo", -1.002, 12.52, 8.747], ["Mo", 1.746, 12.52, 8.747], ["Mo", 1.772, 8.764, 6.5], ["Mo", -0.976, 8.764, 6.5], ["Mo", 0.873, 6.26, 6.5], ["Mo", 3.622, 6.26, 6.5], ["Mo", -0.026, 3.756, 6.5], ["Mo", 2.723, 3.756, 6.5], ["Mo", 4.572, 1.252, 6.5], ["Mo", 1.824, 1.252, 6.5], ["Mo", 0.822, 13.772, 6.5], ["Mo", -1.927, 13.772, 6.5], ["Mo", -0.077, 11.268, 6.5], ["Mo", 2.671, 11.268, 6.5], ["Mo", 2.748, 0.0, 29.214], ["Mo", 0.0, 0.0, 29.214], ["Mo", -1.002, 12.52, 29.214], ["Mo", 1.746, 12.52, 29.214], ["Mo", -1.901, 10.016, 29.214], ["Mo", 0.847, 10.016, 29.214], ["Mo", 2.697, 7.512, 29.214], ["Mo", -0.052, 7.512, 29.214], ["Mo", 1.798, 5.008, 29.214], ["Mo", -0.951, 5.008, 29.214], ["Mo", 0.899, 2.504, 29.214], ["Mo", 3.647, 2.504, 29.214], ["Mo", 1.824, 1.252, 31.461], ["Mo", 4.572, 1.252, 31.461], ["Mo", -1.927, 13.772, 31.461], ["Mo", 0.821, 13.772, 31.461], ["Mo", 2.671, 11.268, 31.461], ["Mo", -0.077, 11.268, 31.461], ["Mo", 1.772, 8.764, 31.461], ["Mo", -0.976, 8.764, 31.461], ["Mo", 0.873, 6.26, 31.461], ["Mo", 3.622, 6.26, 31.461], ["Mo", -0.026, 3.756, 31.461], ["Mo", 2.723, 3.756, 31.461], ["Mo", 0.918, 13.865, 15.377], ["Mo", -1.934, 13.776, 15.457], ["Mo", 0.099, 11.287, 15.518], ["Mo", 2.74, 11.295, 15.426], ["Mo", -0.936, 8.729, 15.461], ["Mo", 1.91, 8.893, 15.631], ["Mo", 3.618, 6.232, 15.485], ["Mo", 0.994, 6.39, 15.612], ["Mo", 0.058, 3.896, 15.661], ["Mo", 2.718, 3.706, 15.491], ["Mo", 4.654, 1.376, 15.498], ["Mo", 1.784, 1.208, 15.443], ["Mo", -0.986, 12.56, 13.242], ["Mo", 1.752, 12.506, 13.197], ["Mo", -1.874, 10.038, 13.255], ["Mo", 0.846, 9.997, 13.222], ["Mo", 2.699, 7.538, 13.249], ["Mo", -0.032, 7.501, 13.25], ["Mo", 1.79, 5.024, 13.267], ["Mo", -0.953, 5.012, 13.244], ["Mo", 0.893, 2.529, 13.254], ["Mo", 3.659, 2.524, 13.232], ["Mo", 0.011, 0.007, 13.206], ["Mo", 2.756, 0.032, 13.202], ["Mo", -0.072, 11.256, 10.98], ["Mo", 2.683, 11.269, 10.99], ["Mo", -0.975, 8.751, 10.988], ["Mo", 1.784, 8.757, 10.995], ["Mo", 3.623, 6.251, 11.008], ["Mo", 0.874, 6.26, 10.993], ["Mo", 2.711, 3.756, 10.996], ["Mo", -0.028, 3.763, 10.988], ["Mo", 1.82, 1.258, 10.982], ["Mo", 4.572, 1.262, 10.983], ["Mo", -1.929, 13.773, 10.977], ["Mo", 0.817, 13.771, 10.981], ["O", -0.571, 7.13, 16.767], ["O", -0.479, 14.531, 16.823], ["O", 0.372, 9.563, 16.776], ["O", 3.032, 2.032, 16.827], ["O", -1.448, 12.09, 16.843], ["O", 3.943, 4.64, 16.796], ["Mo", 2.156, 5.164, 17.823], ["Mo", 4.237, 0.204, 17.837], ["Mo", -1.26, 10.197, 17.803], ["Mo", 1.088, 2.708, 17.723], ["Mo", 0.393, 12.877, 17.771], ["Mo", 3.229, 7.743, 17.812], ["O", 3.504, 6.02, 19.033], ["O", 0.405, 0.905, 18.674], ["O", 0.357, 11.082, 18.828], ["O", 2.385, 3.478, 19.045], ["O", 1.989, 13.504, 18.675], ["O", -0.924, 8.59, 18.99], ["O", 0.756, 6.02, 18.927], ["O", 3.154, 0.905, 19.285], ["O", 3.105, 11.082, 19.131], ["O", -0.364, 3.478, 18.914], ["O", -0.759, 13.504, 19.285], ["O", 1.825, 8.59, 18.97], ["Mo", -0.593, 5.164, 20.136], ["Mo", 1.488, 0.204, 20.122], ["Mo", 1.488, 10.197, 20.156], ["Mo", 3.837, 2.708, 20.236], ["Mo", -2.356, 12.877, 20.188], ["Mo", 0.481, 7.743, 20.147], ["O", 1.194, 4.64, 21.163], ["O", 2.27, 14.531, 21.136], ["O", 3.121, 9.563, 21.183], ["O", 0.283, 2.032, 21.133], ["O", 1.3, 12.09, 21.116], ["O", 2.177, 7.13, 21.192], ["Mo", 2.848, 11.286, 22.441], ["Mo", -0.009, 11.295, 22.534], ["Mo", 1.812, 8.729, 22.499], ["Mo", -0.839, 8.893, 22.329], ["Mo", 0.869, 6.232, 22.474], ["Mo", 3.742, 6.389, 22.348], ["Mo", -0.031, 3.706, 22.468], ["Mo", 2.807, 3.895, 22.299], ["Mo", 4.532, 1.208, 22.516], ["Mo", 1.905, 1.376, 22.461], ["Mo", 0.814, 13.776, 22.503], ["Mo", -1.831, 13.865, 22.582], ["Mo", 1.762, 12.56, 24.718], ["Mo", -0.997, 12.506, 24.763], ["Mo", 0.874, 10.038, 24.705], ["Mo", -1.902, 9.997, 24.737], ["Mo", -0.05, 7.537, 24.711], ["Mo", 2.716, 7.5, 24.709], ["Mo", -0.959, 5.024, 24.693], ["Mo", 1.796, 5.012, 24.716], ["Mo", 3.641, 2.529, 24.706], ["Mo", 0.91, 2.524, 24.727], ["Mo", 2.759, 0.007, 24.754], ["Mo", 0.007, 0.032, 24.758], ["Mo", 0.819, 13.773, 26.983], ["Mo", -1.932, 13.771, 26.979], ["Mo", -0.066, 11.269, 26.97], ["Mo", 2.676, 11.256, 26.98], ["Mo", -0.965, 8.757, 26.965], ["Mo", 1.773, 8.751, 26.972], ["Mo", 3.623, 6.26, 26.968], ["Mo", 0.875, 6.251, 26.952], ["Mo", 2.721, 3.763, 26.973], ["Mo", -0.038, 3.756, 26.964], ["Mo", 1.823, 1.262, 26.978], ["Mo", 4.569, 1.258, 26.978]]}, "run_times": ["r²SCAN relaxation of a bulk crystal, in our DFT code, 2 runs (1 to 12 atoms): 4 to 80 s each on 8 vCPUs (AMD EPYC).", "r²SCAN relaxation of the bulk crystals on their common plane lattice, in our DFT code (12 atoms): 156 s on 8 vCPUs (AMD EPYC).", "search for the stack's forms with the learned potentials PET-MAD-XS and PET-MAD, 8 runs (156 atoms): 702 to 2,329 s each on 16 vCPUs (AMD EPYC, Intel Xeon).", "r²SCAN relaxation of the stack, in our DFT code, 4 runs (155 to 156 atoms): 37 to 45 s each on one H200.", "r²SCAN single point of a strained bulk crystal, in our DFT code (1 atoms): 58 s on 8 vCPUs (AMD EPYC).", "r²SCAN single point, in our DFT code, 4 runs (60 to 156 atoms): 40 to 109 s each on one H200.", "r²SCAN relaxation of one of the parted halves, in our DFT code, 2 runs (60 to 96 atoms): 11 to 68 s each on one H200.", "PBEsol relaxation of a bulk crystal, in our DFT code (1 atoms): 7 s on 8 vCPUs (AMD EPYC).", "PBEsol single point, in our DFT code, 3 runs (60 to 156 atoms): 23 to 44 s each on one H200.", "RPBE relaxation of a bulk crystal, in our DFT code (1 atoms): 6 s on 8 vCPUs (AMD EPYC).", "RPBE single point, in our DFT code, 3 runs (60 to 156 atoms): 24 to 50 s each on one H200.", "r²SCAN transmission in our DFT code, 2 runs (276 atoms): 144 to 156 s each on one H200.", "PBEsol transmission in our DFT code (276 atoms): 124 s on one H200.", "LAK transmission in our DFT code (276 atoms): 170 s on one H200."]}